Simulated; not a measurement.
{"formula": "Na4NpSe5", "space_group": "I4/m", "property": "magnetic ground state among collinear orders", "method": {"name": "r²SCAN+rVV10", "program": "dft", "known_error": "On compounds of Ce, Yb and the actinides in our tests, it told rightly whether a magnet has a net moment or is an antiferromagnet in 29 of 41, and gave moments to 30 of 43 that have no magnetic order."}, "notes": ["The moments are spins alone, and a site's is that within a sphere whose radius is about 0.4 of its atom's shortest bond.", "A label such as Se2 counts that element's sites, in the structure's order.", "The values with spin–orbit coupling rest on a further run, with no atom moved and the spins started along c. All the others leave it out. A small change in an actinide's spin doesn't show that the coupling matters little.", "A partly filled 5f shell has several states in r²SCAN, and a calculation can end in one that is up to 0.1 eV per atom above the lowest, with another gap and another ranking of the magnetic orders.", "The moments on neptunium are the spins alone, without the orbital moment, which opposes the spin and is usually as large or larger. The real moments on neptunium, and their order, may be quite different, or they may vanish.", "The fillings of the 5f orbitals in these states weren't compared, so some of the difference between them may not be a coupling of the spins.", "r²SCAN puts the filled 5f levels of neptunium too high and the empty ones too low, so the real gap may be much wider than r²SCAN's.", "The ground state's band edges weren't searched for again with spin–orbit coupling, so its gap with that may be too wide. The ground state's two gaps alone don't show whether spin–orbit coupling has inverted the bands."], "caution": "Some of these results are doubtful; see the notes after them.", "structure": {"cell": {"a": 9.266, "c": 5.742}, "sites": [["Na", "8h", 0.1983, 0.402, 0], ["Np", "2a", 0, 0, 0], ["Se", "2b", 0, 0, 0.5], ["Se", "8h", 0.0874, 0.7266, 0]], "relaxed_in": "r²SCAN+rVV10", "starting_structure": "a calculated one, made by putting other elements into a structure from the Materials Project or the Crystallography Open Database and relaxing it with the learned potential PET-OMat"}, "values": {"magnetic_order": "antiferromagnetic", "kind_of_order_is_decided_in_this_method": true, "net_moment_μB_per_formula_unit": 0.0, "site_moments_μB": {"Np": [2.12, -2.12], "Se2": [0.15, -0.15]}, "with_spin_orbit": {"sizes_of_spin_moments_μB": {"Np": 1.84, "Se": {"from": 0.0, "to": 0.12}}}, "without_it_on_the_same_k_points": {"sizes_of_spin_moments_μB": {"Np": 2.12, "Se": {"from": 0.0, "to": 0.15}}}, "list_of_orders_from_another_structure_or_filling": [{"order": "the ground state's order (spins opposed in all of the Np–Np pairs at 5.82 Å and half at 7.17 Å)", "energy_meV_per_magnetic_atom": -267}, {"order": "spins opposed in half of the Np–Np pairs at 5.82 Å and 3/4 at 7.17 Å", "energy_meV_per_magnetic_atom": -264}, {"order": "spins opposed in none of the Np–Np pairs at 5.82 Å and half at 7.17 Å", "energy_meV_per_magnetic_atom": -262}, {"order": "spins opposed in none of the Np–Np pairs at 5.82 Å and 3/4 at 7.17 Å", "energy_meV_per_magnetic_atom": -261}, {"order": "parallel spins", "energy_meV_per_magnetic_atom": 0}]}, "ground_state": {"method": "r²SCAN+rVV10", "program": "dft", "energy_above_hull_meV_per_atom": 100}, "notes_on_the_results": {"notes": ["By their coarse meshes of k-points, the list's energies can be several meV off.", "Spins are opposed in all of the Np–Np pairs at 5.74 Å and in half at 7.15 Å. The spins form alternating (101) layers, 4.9 Å apart. The pairs that Se bridges at over 140° are Np–Se–Np at 5.74 Å (180°), all opposed.", "This is the lowest state found from nine collinear starts. The list's distances and energies, per Np, are from rougher runs with fewer k-points, on the structure to which parallel spins first relaxed. With the two compared states relaxed and with the full k-points, this state lies 23 meV per Np below parallel spins. The list leaves out further states, from −259 up. In the list, the states at −262, −261 and 0 are metals.", "Parallel spins gain 284 meV per Np on leaving the crystal's symmetry, under which the electrons share a degenerate level's orbitals equally. That comes from filling some of those orbitals rather than others, together with the distortion, and mostly from the filling if the atoms hardly move. The comparison of the orders allows for it.", "Spin–orbit coupling, which the search of orders leaves out, splits an f shell's levels by itself, so the real crystal may gain nothing by distorting.", "The list is from before parallel spins gained 284 meV per Np, so its differences hold much of that gain, and aren't couplings of the spins."]}}